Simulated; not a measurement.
{"formula": "Mg3Rh4As", "space_group": "I4/mmm", "property": "Bader charges", "method": {"name": "r²SCAN, with Bader's analysis of the density", "program": "our DFT code", "known_error": "In our tests on over 100 crystals, our DFT code's and VASP's mean charges of an element differed by 0.01 e in the median, and by about 0.3 e at most, in perchlorates, where our DFT code's match a calculation with all the electrons."}, "notes": ["A Bader charge is not an oxidation state: in a salt it's usually smaller, and in an alloy it also counts how the atoms share the space.", "Our own script averages the atoms' charges, and gives any maximum of the density on a bond between two like atoms of a non-metal or metalloid to those atoms.", "Electrons between the atoms, as in an electride, count as an atom's unless the density has a maximum there."], "values": {"mean_charges_e": {"Mg": 1.6, "Rh": -1.18, "As": -0.08}, "mean_basin_volumes_Å3": {"Mg": 5.0, "Rh": 21.0, "As": 15.1}}, "structure": {"cell": {"a": 4.309, "c": 12.298}, "sites": [["Mg", "2a", 0, 0, 0], ["Mg", "4e", 0, 0, 0.2474], ["Rh", "8g", 0, 0.5, 0.1184], ["As", "2b", 0, 0, 0.5]], "relaxed_in": "r²SCAN", "starting_structure": "a calculated one from the Alexandria database"}, "ground_state": {"method": "r²SCAN", "program": "our DFT code", "energy_above_hull_meV_per_atom": 3, "magnetic_order": "none"}, "run_times": {"this_property": ["Our DFT code, r²SCAN single point with Bader charges (8 atoms, 800 k-points): 23 s on 4 vCPUs (AMD EPYC)."]}}